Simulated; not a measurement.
{"reaction": "MoI3 → MoI2 + I", "what": "Loss of I from molybdenum triiodide as a radical, in the gas", "about": "Each species is calculated as one uncharged molecule in vacuum, in its lowest form found, whatever its form in a real solid, liquid or vapour. Molecules are chosen to fill series, and some have never been made.", "series": ["Loss of I from MI3 as a radical, in the gas", "Loss of X from MoX3 as a radical, in the gas", "Loss of I from MoIₙ as a radical, in the gas"], "method": {"program": "Our DFT code, in Gaussian basis sets, with all electrons and scalar relativity (X2C).", "structures": "Shapes, conformers and spins were searched with the learned potential OrbMol-v2. The lowest few of each spin were then relaxed in PBE0-D3(BJ), which also gave the harmonic vibrations. That used x2c-TZVPPall on C and H, and the energies' basis on other atoms.", "energies": "Single points on those structures, each with a search for lower electronic states, in x2c-TZVPPall (quadruple zeta from K on) with added diffuse functions, and with no counterpoise correction. Open shells are unrestricted, and so is a singlet where that lowers it. Each species has the spin that is lowest in ωB97M-V, which is the main method. ωB97M(2) is a double hybrid. Its second-order term can fail badly for a partly filled d shell, above all in the first row.", "CCSD(T)": "On restricted Hartree–Fock orbitals, in x2c-TZVPPall, plus MP2's change on going to x2c-QZVPPall with added diffuse functions. Hf to Hg instead have cc-pwCVTZ-PP and cc-pwCVQZ-PP, with core potentials. The valence is correlated, with any shells just under it, and the rest is frozen. It isn't extrapolated to a complete basis.", "ωB97M-V in PySCF": "A repeat in a second code, PySCF, on the same structures, in def2-TZVPPD, which has core potentials beyond Kr and otherwise no relativity.", "thermal_terms": "An ideal gas at 1 bar, of rigid rotors with PBE0-D3(BJ)'s unscaled harmonic vibrations. The entropy of modes under about 100 cm⁻¹ is damped by Grimme's formula. Only one conformer counts, so entropies and free energies of floppy molecules are rough. All the methods share these terms, and the spin–orbit shift.", "charges_and_bond_orders": "Intrinsic charges and spin populations come from our DFT code's own form of intrinsic atomic orbitals, and bond orders are Wiberg–Mayer indices in similar orbitals.", "spin_orbit_coupling": "Its shift is that of self-consistent two-component PBE0, in a triple-zeta basis with spin–orbit core potentials on heavy atoms. A light degenerate radical has its first-order lowering instead, and a free F, Cl or Br atom has its hydride's shift plus that lowering (an atom's from our DFT code's built-in PBE atom)."}, "check_against_measurements": "On 30 measured transition metals' bond enthalpies (nearly all to F, Cl or methyl, and none of them to Zr or Hf), ωB97M-V is off by a mean of 18 kJ/mol (4.8%), and passes the marks that were set beforehand. Its changes between like molecules are 23% off, and 47 of the 49 clear ones have the right sign. The other methods' mean errors are PBE0-D3(BJ) 3.7%, r²SCAN-D4 6.2%, ωB97M(2) 5.3%, CCSD(T) 3.8% on 25. CCSD(T)'s leaves out 1 case with a free Cu atom or opposed spins, withheld by a rule made after this check showed that such values can be far off.", "check_of_the_search": "Of 139 random reactions that were searched again, with 2.5 times the effort and other random starts, 0 of 263 species and 2 of 32 saddles came out over 4 kJ/mol lower. The largest fall in a barrier was 41 kJ/mol (13%). The reaction enthalpies moved by a mean of 0.1 kJ/mol (0.04%). That leaves out 1 whose repeat hadn't ended.", "products_less_reactants": {"enthalpy_at_298_K_kJ_per_mol": {"ωB97M-V": 229.1, "PBE0-D3(BJ)": 250.0, "r²SCAN-D4": 255.9, "ωB97M(2)": 257.1, "CCSD(T)": 252.3, "ωB97M-V in PySCF": 226.5}, "agreement": "The 6 values agree on its sign. They span 31 kJ/mol, or 13% of ωB97M-V's.", "its_parts_kJ_per_mol": {"ωB97M-V electronic energy": 261.2, "spin–orbit shift": -30.5, "PBE0-D3(BJ) zero-point energy": -2.1, "heating to 298 K": 0.5}, "PBE0-D3(BJ)_entropy_at_298_K_J_per_mol_K": 137, "ωB97M-V_Gibbs_energy_at_1_bar_kJ_per_mol": {"298 K": 188, "500 K": 158, "700 K": 129}, "D3(BJ)_dispersion's_part_of_PBE0's_value_kJ_per_mol": 10.9}, "the_broken_bond_in_PBE0-D3(BJ)": {"ligand": "I", "distances_Å": {"Mo–I": 2.58}, "bond_order": 1.04, "relaxed_force_constant_N_per_m": 184, "ligand's_intrinsic_charge_e": -0.24, "ligand's_Bader_charge_e": -0.38, "electronic_energy_to_part_the_unrelaxed_fragments_kJ_per_mol": 283, "their_relaxation_afterwards_kJ_per_mol": {"the rest": -1, "the ligand": 0}}, "ceilings_on_the_rate": {"method": "A rough ceiling, as no path was searched: the equilibrium constant, times the rate at which the two products would rejoin if every collision of hard spheres 5 Å across did so, and at most kT/h. A barrier to rejoining, a change of spin or the need to line up makes the real rate lower, perhaps by powers of ten. It's the forward rate alone, in the high-pressure limit, so a small molecule at a reactor's pressure can be far slower, and a surface far faster. The rates aren't checked against measurements, and an error of 10 kJ/mol changes one 8-fold at 300 °C. The methods share their entropies, whose error can be tenfold too, and isn't in the spread.", "200 °C": {"log10_of_the_rate_per_s": {"ωB97M-V": -8.3, "PBE0-D3(BJ)": -10.6, "r²SCAN-D4": -11.3, "ωB97M(2)": -11.4, "CCSD(T)": -10.9}, "spread_across_methods_in_powers_of_ten": 3.1, "in_ωB97M-V": {"set_by": "the products' parting", "ΔH_kJ_per_mol": 228, "log10_of_the_prefactor_of_exp(−ΔH/RT)_per_s": 16.9}}, "300 °C": {"log10_of_the_rate_per_s": {"ωB97M-V": -3.9, "PBE0-D3(BJ)": -5.8, "r²SCAN-D4": -6.3, "ωB97M(2)": -6.4, "CCSD(T)": -6.0}, "spread_across_methods_in_powers_of_ten": 2.5, "in_ωB97M-V": {"set_by": "the products' parting", "ΔH_kJ_per_mol": 228, "log10_of_the_prefactor_of_exp(−ΔH/RT)_per_s": 16.9}}, "400 °C": {"log10_of_the_rate_per_s": {"ωB97M-V": -0.8, "PBE0-D3(BJ)": -2.4, "r²SCAN-D4": -2.9, "ωB97M(2)": -2.9, "CCSD(T)": -2.6}, "spread_across_methods_in_powers_of_ten": 2.2, "in_ωB97M-V": {"set_by": "the products' parting", "ΔH_kJ_per_mol": 228, "log10_of_the_prefactor_of_exp(−ΔH/RT)_per_s": 16.9}}}, "species": [{"species": "MoI3", "name": "molybdenum triiodide", "formula": "I3Mo", "spin": "quartet", "⟨S²⟩_in_ωB97M-V": 3.789, "spins_tried": ["doublet", "quartet"], "electronic_energies_of_other_low_spins_over_this_one_kJ_per_mol": {"broken-symmetry doublet (a mixture of spins, with ⟨S²⟩ = 1.74 in ωB97M-V)": {"ωB97M-V": 65.9, "PBE0-D3(BJ)": 65.4, "r²SCAN-D4": 53.2, "ωB97M(2)": 66.8}}, "starts_relaxed": {"by the learned potential": 22, "by DFT, until clearly higher": 10}, "in_PBE0-D3(BJ)": {"bonds_to_the_centre": [{"ligand": "I", "count": 3, "distances_Å": {"Mo–I": 2.579}, "bond_order": 1.04, "relaxed_force_constant_N_per_m": 184, "ligand's_intrinsic_charge_e": -0.23}], "angles_degrees": {"I–Mo–I": [120]}, "centre's_charge_e": {"intrinsic": 0.71, "Bader": 1.13}, "centre's_intrinsic_spin_population": 3.08, "dipole_moment_D": 0.0, "highest_filled_level_eV": -6.86, "orbital_gap_eV": 3.0, "zero_point_energy_kJ_per_mol": 5.1, "entropy_at_298_K_J_per_mol_K": 393, "strongest_harmonic_infrared_bands_[cm⁻¹,km/mol]": [[276, 78]], "atoms_Å": "Mo 0.000 0.000 0.000; I -0.528 -0.169 -2.519; I 1.831 1.616 0.831; I -1.308 -1.449 1.685"}}, {"species": "MoI2", "name": "molybdenum diiodide", "formula": "I2Mo", "spin": "quintet", "⟨S²⟩_in_ωB97M-V": 6.033, "spins_tried": ["singlet", "triplet", "quintet"], "starts_relaxed": {"by the learned potential": 26, "by DFT, until clearly higher": 9}, "in_PBE0-D3(BJ)": {"bonds_to_the_centre": [{"ligand": "I", "count": 2, "distances_Å": {"Mo–I": 2.604}, "bond_order": 1.01, "relaxed_force_constant_N_per_m": 169, "ligand's_intrinsic_charge_e": -0.33}], "angles_degrees": {"I–Mo–I": [127]}, "centre's_charge_e": {"intrinsic": 0.65, "Bader": 0.9}, "centre's_intrinsic_spin_population": 4.04, "dipole_moment_D": 2.48, "highest_filled_level_eV": -6.49, "orbital_gap_eV": 2.66, "zero_point_energy_kJ_per_mol": 2.9, "entropy_at_298_K_J_per_mol_K": 350, "strongest_harmonic_infrared_bands_[cm⁻¹,km/mol]": [[194, 6], [260, 45]], "atoms_Å": "Mo 0.000 0.000 0.000; I 2.487 -0.024 0.770; I -1.118 1.745 -1.576"}}, {"species": "I", "name": "iodine atom", "formula": "I", "smiles": "[I]", "spin": "doublet", "⟨S²⟩_in_ωB97M-V": 0.753}], "run_times": ["search over shapes, conformers and spins, with the learned potential OrbMol-v2, 2 runs (3 to 4 atoms): 14 to 17 s each on 4 vCPUs (AMD EPYC).", "PBE0-D3(BJ) relaxations and vibrations, in our DFT code, 3 runs (1 to 4 atoms): 6 to 8,760 s each on 4 vCPUs (AMD EPYC).", "single points in four functionals, with PBE0's charges and bond orders, in our DFT code, 4 runs (1 to 4 atoms): 7 to 771 s each on 4 vCPUs (AMD EPYC).", "PBE0 single points without and with spin–orbit coupling, in our DFT code, 3 runs (1 to 4 atoms): 4 to 99 s each on 4 vCPUs (AMD EPYC).", "CCSD(T) in a triple-zeta basis, and MP2 in a quadruple-zeta one, in our DFT code (4 atoms): 830 s on 16 vCPUs (AMD EPYC).", "CCSD(T) in a triple-zeta basis, and MP2 in a quadruple-zeta one, in our DFT code (3 atoms): 127 s on 8 vCPUs (AMD EPYC).", "CCSD(T) in a triple-zeta basis, and MP2 in a quadruple-zeta one, in our DFT code (1 atoms): 5 s on 4 vCPUs (AMD EPYC).", "PBE0-D3(BJ) single points of the two unrelaxed fragments, in our DFT code (3 atoms): 19 s on 4 vCPUs (AMD EPYC)."]}